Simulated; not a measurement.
{"formula": "Sr3FeGe2O9", "space_group": "P-3m1", "property": "band gap", "method": {"name": "HSE06, without phonons or spin–orbit coupling", "program": "dft", "known_error": "In our tests HSE06 and r²SCAN disagreed on which magnets are half-metals, as on Co₂MnSi and Co₂FeSi, and we have no test of one spin's gap against measurement."}, "notes": ["HSE06 exaggerates a metal's splitting of the spins, and can make a half-metal of one that really has no such gap, or no moments.", "The calculation keeps the crystal's symmetry, so it could miss a gap that needs orbitals or charges to order, or atoms to pair.", "The remaining notes are on the crystal's structure and ground state.", "r²SCAN+U can choose the wrong magnetic order, or give one to a crystal that really has none."], "caution": "The crystal's structure or ground state is in some doubt; see the notes after the results.", "structure": {"cell": {"a": 5.41, "c": 6.653}, "sites": [["Sr", "1a", 0, 0, 0], ["Sr", "2d", "1/3", "2/3", 0.3365], ["Fe", "1b", 0, 0, 0.5], ["Ge", "2d", "1/3", "2/3", 0.8369], ["O", "3e", 0.5, 0, 0], ["O", "6i", 0.1699, 0.8301, 0.6697]], "relaxed_in": "r²SCAN+U (U = 2.5 eV on Fe)", "starting_structure": "a calculated one from the Alexandria database"}, "values": {"band_gap_eV": 0.0, "gap_of_one_spin_eV": 3.04, "sizes_of_the_largest_moments_within_atomic_spheres_μB": {"Fe": 3.62}}, "ground_state": {"method": "r²SCAN+U", "program": "dft", "energy_above_hull_meV_per_atom": 73, "band_gap_eV": 0.0, "magnetic_order": "ferromagnetic"}, "notes_on_the_results": {"notes": ["It is a half-metal in HSE06: the minority spin has a gap of 3.04 eV, with the Fermi level about 0.4 eV above the gap's lower edge.", "In r²SCAN+U it isn't a half-metal.", "The remaining notes are on the crystal's structure and ground state.", "The ground state's Fermi level lies about 0.4 eV below a gap of about 1.7 eV, with 1 hole between them for every 15 atoms.", "The crystal comes out as a metal with its U, which suits insulators: a U favours moments, and an order of charges or orbitals that would open a gap can be missed."]}, "run_times": {"this_property": ["HSE06 single point with band energies, 2 runs (15 atoms, 100 k-points, bands at 5 k-points, spin-polarised): 49 to 67 s each on 16 vCPUs (AMD EPYC).", "PBEsol+U single point, 2 runs (15 atoms, 18 k-points, spin-polarised): 8 to 9 s each on 4 vCPUs (AMD EPYC).", "PBEsol+U search for the lowest filling of the orbitals (15 atoms, 18 k-points, spin-polarised, light settings): 6 s on 4 vCPUs (AMD EPYC).", "Together these used 32 vCPU-minutes."]}}